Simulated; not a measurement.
{"formula": "BiOS", "space_group": "I4/mmm", "property": "surface energy and band edges", "of": {"face": "(1 1 2)", "termination": "Bi, with S at 0.48 Å beneath it as cut"}, "method": {"name": "r²SCAN+rVV10 on a slab, with HSE06 for the band edges that are marked so", "program": "dft", "known_error": "In our tests on ten faces, ionisation energies were on average 0.4 eV off in HSE06 and 0.8 in r²SCAN, and up to 1.1 and 1.7 too low (MgO), and seven faces' affinities 0.3 and 0.4 eV off on average, and up to 0.9 and 1.2; the surface energy is untested."}, "notes": ["The band edges are the crystal's own, and leave out the face's states in the gap.", "The cut breaks 9.3 Bi–O (2.33 Å) and 9.3 Bi–S (3.08 Å) bonds per nm², for the two new faces together.", "The slab is bare and stoichiometric. A learned potential (PET-OMat) chose its cut and starting positions, from which r²SCAN+rVV10 relaxed it, with its middle held. A reconstruction may have been missed.", "The remaining notes are on the crystal's structure and ground state.", "Without spin–orbit coupling, the gap in r²SCAN+rVV10 of a compound of Pb, Bi or Po can be far wider than the real one, as it is in PbTe and Bi₂Te₃.", "With spin–orbit coupling a gap in r²SCAN+rVV10 is usually too narrow, so it needn't be nearer the real one than the gap without."], "values": {"surface_energy_J_per_m2": 0.65, "ionisation_energy_eV": 4.57, "electron_affinity_eV": 3.98, "ionisation_energy_hse06_eV": 4.81, "electron_affinity_hse06_eV": 3.72, "gap_at_face_eV": 0.48, "filled_surface_states_above_valence_top_eV": 0.1, "tensile_surface_stress_averaged_over_directions_N_per_m": -0.8, "outer_atoms_move_out_from_slab_middle_A": {"Bi": -0.4}}, "structure": {"cell": {"a": 3.915, "c": 14.578}, "sites": [["Bi", "4e", 0, 0, 0.1629], ["O", "4d", 0, 0.5, 0.25], ["S", "4e", 0, 0, 0.4291]], "relaxed_in": "r²SCAN+rVV10", "starting_structure": "a calculated one from the Alexandria database", "slab": {"atoms": 42, "thickness_A": 18.1, "surface_cell": {"a": 5.54, "b": 7.8, "gamma": 90.0}}}, "ground_state": {"method": "r²SCAN+rVV10", "program": "dft", "energy_above_hull_meV_per_atom": 81, "magnetic_order": "none"}, "notes_on_the_results": {"notes": ["The values leave out spin–orbit coupling, which takes the crystal's gap from 0.58 to 0.46 eV, and can move both band edges."]}, "run_times": {"this_property": ["The learned potential PET-OMat, first guess at the structure, which DFT may not use (6 atoms): 6 s on 4 vCPUs (AMD EPYC).", "The learned potential PET-OMat, screening and relaxations of candidate slabs, 3 runs (at most 128 atoms): from 31 s (1 face) to 4.3 min (12 faces) on 16 vCPUs (AMD EPYC), summing to 5.7 min.", "r²SCAN+rVV10 relaxation in a fixed cell, 5 runs (cell with vacuum): from 21 s (24 atoms, 18 k-points, 6 steps) to 44 s (36 atoms, 18 k-points, 8 steps) on 16 vCPUs (AMD EPYC), summing to 2.9 min.", "r²SCAN+rVV10 single point, 7 runs (cell with vacuum): from 10 s (30 atoms, 9 k-points) to 32 s (42 atoms, 24 k-points) on 16 vCPUs (AMD EPYC), summing to 2.5 min.", "r²SCAN+rVV10 single point (24 atoms, 15 k-points, cell with vacuum): 29 s on 4 vCPUs (AMD EPYC).", "r²SCAN+rVV10 single point, 3 runs (6 atoms): from 7 s (288 k-points) to 16 s (312 k-points) on 4 vCPUs, summing to 31 s.", "r²SCAN+rVV10 single point (30 atoms, 24 k-points, cell with vacuum): 25 s on 16 vCPUs (Intel Xeon).", "r²SCAN+rVV10 single point with band energies, 3 runs (cell with vacuum): from 42 s (42 atoms, 24 k-points, bands at 24 k-points) to 47 s (36 atoms, 32 k-points, bands at 32 k-points) on 16 vCPUs (AMD EPYC), summing to 2.2 min.", "r²SCAN+rVV10 single point with band energies, 2 runs (6 atoms, bands at 1 k-point): 6 s (147 k-points) and 6 s (243 k-points) on 4 vCPUs (AMD EPYC).", "HSE06 single point with band energies (6 atoms, 147 k-points, bands at 3 k-points): 12 s on 16 vCPUs (AMD EPYC).", "HSE06 single point, 3 runs (cell with vacuum): from 48 s (30 atoms, 9 k-points) to 53 s (30 atoms, 10 k-points) on 16 vCPUs (AMD EPYC), summing to 2.5 min.", "r²SCAN+rVV10 relaxation in a fixed cell (30 atoms, 12 k-points, cell with vacuum, 6 steps): 61 s on 4 vCPUs (Intel Xeon 6975P-C).", "Together these used 4.6 vCPU-hours.", "These runs were for 3 cuts of its faces together."]}}